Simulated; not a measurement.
{"material": "amorphous SiO₂/largely crystalline HfO₂ with an oxide layer of 75% Ca and 25% Mg", "family": "dipole layers between amorphous silica and largely crystalline hafnia", "design": {"dopant": "Ca", "codopant": "Mg", "share": 25}, "added_cations_1e14_per_cm2": {"Ca": 5.44, "Mg": 1.81}, "method": "Learned potentials made this structure. NEP89 quenched the two films, and PET-MAD relaxed them, and then, with every mass set to 25 u, melted the middle of the stack at 5000 K, held it at 3200 K for 4.5 ps, cooled it to 1400 K in 9 ps and then to 100 K, and relaxed it. r²SCAN at 500 eV (PAW, Γ point, dipole correction) then relaxed it for up to 12 steps, towards 0.12 eV/Å. Atoms tagged 0 stayed where the potentials put them, and those tagged 2 moved as one body. The undoped stacks' and crystalline oxides' values were calculated beforehand in the DFT code, with the same PAW files. A threshold shift is the vacuum step of a blank, which is the same stack with a layer of HfO₂, less this stack's.", "check_against_measurements": "This method missed its check: for six elements, differences between mean shifts were 0.32 V off, where 0.25 was allowed and predicting no change gives 0.44. That supports a large change's direction, and not its size. The other quantities are unchecked. No measured shift was compared for Ca.", "limits": "There is no silicon channel, gate metal or fixed charge, and the layer was put at the interface by hand. The potentials have no explicit long-range electrostatics. PET-MAD's energies favour large dipoles more than r²SCAN's do, so it probably exaggerates differences between layers. The slab's free faces can set its gap. The melt's height is fixed by an assumed volume for each oxide, which the added thickness mostly repeats.", "note": "This is one small glass. Its step scatters from glass to glass by 0.6 to 1.2 V, depending on the layer, so only the mean of many is a prediction. A state's shares are as the DFT code divides it among the atoms, and another division would give other shares.", "zero_of_the_shifts": "The blank only adds HfO₂ to HfO₂, which should shift nothing, yet its vacuum step lies 0.26 ± 0.05 V from that of the stack with no layer, for an unknown cause. So the zero of these shifts is unsure by about that much, and those from the blank were mostly more negative than the measured ones.", "threshold_shift_of_all_cells_V": {"mean": -0.756, "standard_error": 0.079, "cells": 127, "mean_from_the_stack_with_no_layer": -0.495}, "r2SCAN": {"vacuum_step_hafnia_less_silica_eV": -1.294, "slab_gap_eV": 3.918, "highest_filled_state_shares": {"O": 0.94, "Si": 0.02, "Hf": 0.0, "Ca": 0.03, "Mg": 0.01}, "lowest_empty_state_shares": {"O": 0.4, "Si": 0.0, "Hf": 0.6, "Ca": 0.0, "Mg": 0.0}, "threshold_shift_V": -0.387, "largest_force_left_eV_per_angstrom": 0.082, "dopants": {"Ca": {"effective_coordination_number": 5.07, "oxygen_bond_angstrom": 2.354, "share_of_its_oxygens_on_Si": 0.6, "share_of_its_oxygens_on_Hf": 0.52}, "Mg": {"effective_coordination_number": 4.21, "oxygen_bond_angstrom": 2.028, "share_of_its_oxygens_on_Si": 0.22, "share_of_its_oxygens_on_Hf": 0.78}}, "Si_O_Si_bridges": 43, "oxygens_on_one_Si": 10, "O_O_bonds": 0}, "structure_from_the_learned_potentials": {"cell_angstrom": [10.5, 10.5, 29.0], "elements": "O O Si O O Si O Si Si O O O Si O O O O O O O O O O Si O O O O O Si Si O Si Si O O O O Si O O O O Si Si O Si Si Si O O Si Si O Si O O O Si O O O Si O Si O O Si O O O Si O O Hf O O O Hf O Hf O O O O O O Hf O O Hf O O O O O Hf O Hf O Hf O Hf O Hf Hf O Hf Hf Hf O Hf O O Hf O O Hf O Hf O Hf O O O O O O O O Hf Hf O Hf O O O O Hf O Hf O O O O O O Ca Ca Ca O O Mg Ca Ca O Mg O O Ca", "tags": "1011100100000111101111000110011001011110001000101000001011010010000110101212212112111221121111211222112222122221212121221122122111121112222112121111111111111111", "positions_angstrom": [[6.787, 7.442, 11.696], [4.267, 9.809, 9.012], [2.844, 0.764, 12.399], [1.51, 1.527, 12.866], [0.419, 1.346, 15.311], [1.011, 0.326, 6.965], [6.202, 9.382, 7.091], [9.388, 9.764, 12.556], [4.406, 6.244, 7.433], [1.91, 1.123, 5.863], [3.037, 5.492, 7.824], [6.726, 3.792, 5.404], [10.164, 8.204, 6.852], [1.187, 6.445, 10.061], [8.381, 9.523, 11.292], [2.843, 9.71, 12.792], [8.68, 3.573, 11.634], [7.624, 4.59, 7.822], [2.256, 8.833, 10.432], [0.359, 9.198, 12.166], [4.108, 1.591, 12.988], [2.945, 0.843, 10.698], [8.337, 10.475, 8.082], [10.288, 6.881, 9.393], [7.386, 8.302, 9.13], [1.903, 3.939, 9.563], [9.484, 0.858, 12.89], [5.408, 3.419, 7.685], [9.9, 5.67, 8.387], [1.898, 8.605, 12.023], [6.034, 7.524, 13.213], [10.489, 1.35, 7.67], [3.357, 1.663, 6.39], [1.707, 5.073, 10.735], [8.288, 2.269, 6.75], [0.595, 4.539, 11.74], [3.189, 5.125, 11.371], [2.905, 4.655, 14.062], [7.863, 8.085, 10.689], [9.252, 4.658, 5.9], [2.946, 2.609, 7.671], [0.332, 9.541, 6.239], [5.918, 9.075, 13.641], [2.288, 4.052, 7.999], [7.985, 3.82, 6.432], [8.599, 2.178, 9.386], [7.729, 2.698, 10.684], [4.647, 9.438, 7.471], [2.776, 10.096, 9.586], [0.233, 6.815, 6.217], [1.908, 10.267, 8.189], [6.268, 4.406, 8.675], [8.918, 1.454, 7.988], [4.84, 5.424, 6.068], [0.146, 1.61, 13.769], [10.433, 8.205, 8.466], [1.872, 7.202, 12.726], [6.549, 3.794, 10.109], [7.622, 9.087, 7.745], [9.17, 7.094, 10.545], [4.16, 0.255, 6.618], [5.475, 5.844, 8.642], [9.769, 4.265, 12.608], [4.175, 7.852, 7.224], [10.364, 5.351, 6.855], [8.543, 8.26, 6.692], [1.026, 4.237, 6.998], [3.85, 5.313, 12.886], [6.82, 6.848, 14.444], [4.233, 2.712, 5.474], [6.746, 1.699, 11.429], [5.255, 3.833, 6.089], [8.548, 2.337, 17.97], [6.747, 0.674, 23.536], [4.35, 3.106, 14.665], [6.75, 4.174, 23.546], [1.496, 0.672, 23.537], [8.208, 0.592, 19.8], [2.792, 9.414, 23.168], [5.556, 4.069, 19.952], [7.413, 2.587, 16.25], [9.517, 2.422, 21.777], [9.299, 7.192, 15.897], [10.238, 3.197, 13.762], [4.966, 4.106, 12.858], [9.189, 7.674, 23.589], [6.795, 5.92, 21.584], [4.38, 4.006, 18.136], [5.966, 2.504, 17.79], [6.792, 9.424, 21.579], [1.556, 5.996, 19.493], [0.858, 0.694, 19.714], [2.837, 7.484, 19.256], [5.94, 7.716, 19.897], [6.796, 2.43, 21.582], [8.337, 9.006, 17.997], [9.466, 4.247, 18.234], [1.544, 5.918, 21.584], [2.794, 2.418, 23.17], [6.748, 7.675, 23.538], [6.999, 9.575, 19.398], [7.658, 0.856, 15.46], [8.044, 9.42, 23.163], [4.264, 9.416, 21.777], [0.13, 0.672, 22.063], [8.044, 2.42, 23.167], [4.546, 1.31, 15.773], [8.044, 5.921, 23.169], [2.793, 5.916, 23.172], [0.129, 7.671, 22.063], [3.937, 7.668, 23.594], [4.595, 0.683, 17.663], [3.942, 4.166, 23.596], [0.597, 2.89, 17.767], [5.378, 7.668, 22.066], [0.272, 7.657, 19.899], [4.266, 5.918, 21.784], [7.16, 2.257, 19.539], [1.496, 7.668, 23.539], [0.133, 4.171, 22.067], [0.315, 4.194, 19.977], [1.662, 9.288, 19.313], [9.189, 0.668, 23.588], [9.516, 9.422, 21.771], [5.262, 5.866, 18.045], [3.937, 0.663, 23.59], [1.546, 2.428, 21.583], [5.627, 0.677, 19.786], [6.181, 3.616, 15.112], [3.244, 9.832, 18.256], [6.714, 5.775, 19.473], [5.383, 4.17, 22.071], [3.473, 3.784, 16.389], [1.662, 2.572, 19.415], [3.426, 2.084, 18.628], [4.269, 2.421, 21.783], [1.542, 9.419, 21.58], [9.192, 4.169, 23.59], [5.378, 0.668, 22.064], [0.576, 9.122, 17.677], [9.717, 7.585, 17.739], [1.5, 4.171, 23.545], [8.756, 4.205, 16.273], [9.517, 5.921, 21.78], [8.373, 6.173, 18.436], [0.455, 5.781, 17.811], [4.603, 6.739, 12.997], [10.464, 7.358, 13.926], [4.669, 2.804, 11.116], [7.412, 8.87, 15.562], [5.771, 9.477, 17.706], [2.808, 4.446, 19.274], [4.535, 7.961, 18.418], [6.416, 0.638, 13.414], [10.046, 0.672, 17.346], [8.049, 4.102, 19.694], [8.168, 5.674, 15.064], [9.288, 5.524, 13.444], [8.924, 9.002, 13.861], [1.214, 3.713, 15.724]]}, "structure_after_r2SCAN": {"cell_angstrom": [10.5, 10.5, 29.0], "elements": "O O Si O O Si O Si Si O O O Si O O O O O O O O O O Si O O O O O Si Si O Si Si O O O O Si O O O O Si Si O Si Si Si O O Si Si O Si O O O Si O O O Si O Si O O Si O O O Si O O Hf O O O Hf O Hf O O O O O O Hf O O Hf O O O O O Hf O Hf O Hf O Hf O Hf Hf O Hf Hf Hf O Hf O O Hf O O Hf O Hf O Hf O O O O O O O O Hf Hf O Hf O O O O Hf O Hf O O O O O O Ca Ca Ca O O Mg Ca Ca O Mg O O Ca", "tags": "1011100100000111101111000110011001011110001000101000001011010010000110101212212112111221121111211222112222122221212121221122122111121112222112121111111111111111", "positions_angstrom": [[6.765, 7.328, 11.64], [4.267, 9.809, 9.012], [2.836, 0.677, 12.35], [1.547, 1.47, 12.862], [0.336, 1.085, 15.215], [1.011, 0.326, 6.965], [6.202, 9.382, 7.091], [9.41, 9.688, 12.465], [4.406, 6.244, 7.433], [1.91, 1.123, 5.863], [3.037, 5.492, 7.824], [6.726, 3.792, 5.404], [10.164, 8.204, 6.852], [1.179, 6.409, 10.053], [8.32, 9.471, 11.274], [2.817, 9.625, 12.742], [8.614, 3.416, 11.675], [7.624, 4.59, 7.822], [2.307, 8.748, 10.369], [0.356, 9.129, 11.985], [4.135, 1.481, 12.869], [2.886, 0.792, 10.662], [8.337, 10.475, 8.082], [10.288, 6.881, 9.393], [7.386, 8.302, 9.13], [1.876, 3.897, 9.539], [9.521, 0.782, 12.75], [5.408, 3.419, 7.685], [9.9, 5.67, 8.387], [1.892, 8.526, 11.941], [6.022, 7.376, 13.158], [10.489, 1.35, 7.67], [3.357, 1.663, 6.39], [1.675, 5.021, 10.711], [8.288, 2.269, 6.75], [0.55, 4.433, 11.667], [3.167, 5.035, 11.323], [2.9, 4.54, 13.983], [7.838, 8.028, 10.672], [9.252, 4.658, 5.9], [2.946, 2.609, 7.671], [0.332, 9.541, 6.239], [5.898, 8.911, 13.604], [2.288, 4.052, 7.999], [7.985, 3.82, 6.432], [8.599, 2.178, 9.386], [7.672, 2.621, 10.657], [4.647, 9.438, 7.471], [2.766, 10.051, 9.562], [0.233, 6.815, 6.217], [1.908, 10.267, 8.189], [6.268, 4.406, 8.675], [8.918, 1.454, 7.988], [4.84, 5.424, 6.068], [0.146, 1.485, 13.706], [10.433, 8.205, 8.466], [1.861, 7.121, 12.635], [6.538, 3.772, 10.1], [7.622, 9.087, 7.745], [9.167, 7.068, 10.542], [4.16, 0.255, 6.618], [5.475, 5.844, 8.642], [9.754, 4.121, 12.562], [4.175, 7.852, 7.224], [10.364, 5.351, 6.855], [8.543, 8.26, 6.692], [1.026, 4.237, 6.998], [3.846, 5.196, 12.824], [6.816, 6.678, 14.368], [4.233, 2.712, 5.474], [6.651, 1.592, 11.296], [5.255, 3.833, 6.089], [8.682, 2.044, 17.716], [6.914, 0.342, 23.274], [4.402, 2.949, 14.541], [6.917, 3.842, 23.284], [1.663, 0.34, 23.274], [8.364, 0.282, 19.547], [2.958, 9.082, 22.905], [5.716, 3.746, 19.706], [7.546, 2.357, 16.023], [9.684, 2.09, 21.515], [9.346, 6.953, 15.719], [10.266, 3.08, 13.72], [4.964, 3.995, 12.764], [9.355, 7.342, 23.326], [6.962, 5.588, 21.322], [4.542, 3.678, 17.923], [6.107, 2.185, 17.554], [6.959, 9.092, 21.317], [1.73, 5.66, 19.226], [1.024, 0.356, 19.439], [3.017, 7.128, 18.961], [6.094, 7.396, 19.623], [6.963, 2.098, 21.32], [8.542, 8.739, 17.797], [9.612, 3.935, 18.025], [1.711, 5.586, 21.322], [2.961, 2.086, 22.908], [6.915, 7.343, 23.275], [7.145, 9.26, 19.149], [7.63, 0.642, 15.198], [8.21, 9.088, 22.9], [4.431, 9.084, 21.515], [0.297, 0.34, 21.8], [8.211, 2.088, 22.904], [4.599, 1.108, 15.55], [8.211, 5.589, 22.907], [2.959, 5.584, 22.91], [0.296, 7.339, 21.801], [4.104, 7.336, 23.332], [4.744, 0.373, 17.396], [4.109, 3.834, 23.334], [0.742, 2.598, 17.55], [5.545, 7.336, 21.804], [0.457, 7.317, 19.636], [4.433, 5.586, 21.521], [7.307, 1.935, 19.29], [1.662, 7.336, 23.277], [0.3, 3.839, 21.805], [0.469, 3.888, 19.726], [1.854, 8.946, 19.049], [9.355, 0.336, 23.325], [9.682, 9.09, 21.509], [5.46, 5.52, 17.774], [4.103, 0.331, 23.328], [1.713, 2.096, 21.321], [5.785, 0.353, 19.519], [6.231, 3.442, 15.023], [3.44, 9.492, 18.012], [6.882, 5.457, 19.227], [5.55, 3.838, 21.808], [3.508, 3.577, 16.239], [1.824, 2.251, 19.156], [3.583, 1.754, 18.369], [4.435, 2.089, 21.521], [1.709, 9.087, 21.318], [9.358, 3.837, 23.328], [5.544, 0.336, 21.802], [0.773, 8.788, 17.424], [9.883, 7.288, 17.526], [1.666, 3.839, 23.282], [8.86, 3.994, 16.093], [9.683, 5.589, 21.518], [8.577, 5.89, 18.286], [0.642, 5.446, 17.508], [4.579, 6.622, 12.951], [10.444, 7.208, 13.774], [4.611, 2.727, 10.996], [7.488, 8.699, 15.447], [5.966, 9.179, 17.419], [2.983, 4.105, 19.081], [4.71, 7.617, 18.098], [6.333, 0.456, 13.274], [10.167, 0.349, 17.265], [8.194, 3.781, 19.465], [8.155, 5.478, 14.96], [9.258, 5.392, 13.35], [8.997, 8.888, 13.761], [1.275, 3.735, 15.603]]}, "run_times": ["melt and quench of 2 cells with the learned potential PET-MAD, 64 runs (160 atoms): 1,933 to 5,438 s each on 4 vCPUs (AMD EPYC, Intel Xeon).", "r²SCAN relaxation, 127 runs (160 atoms): 93 to 488 s each on 16 vCPUs (AMD EPYC, Intel Xeon).", "HSE06 single point, 4 runs (160 atoms): 426 to 916 s each on 16 vCPUs (AMD EPYC, Intel Xeon)."]}